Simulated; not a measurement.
{"formula": "TbCo3B2", "space_group": "P6/mmm", "property": "surface energy and work function", "of": {"face": "(1 0 -1 0)", "terminations": ["B, with 2 Co at 0.73 Å beneath it as cut", "TbCo, with B at 1.46 Å beneath it as cut"]}, "method": {"name": "r²SCAN on a slab", "program": "our DFT code", "known_error": "In our r²SCAN tests on four faces of Fe and Ni, work functions were 0.25 to 1.0 eV too low, and Fe's mean surface energy matched measurement; other magnets' are untested."}, "notes": ["The slab was started in the crystal's magnetic order, and no other was tried at the face.", "The surface stress is rough: in our test on one face of a metal, it went from 0.8 to 1.9 N/m with the mesh and the thickness.", "The moments are sizes, for each element's outermost atoms, however deep those lie. Each is within a sphere whose radius is about 0.4 of its atom's shortest bond, so a change in that bond at the face changes the value by that alone.", "The cut breaks 27.0 Tb–Co (2.91 to 2.92 Å), 20.3 Tb–B (2.90 to 2.91 Å), 13.5 Co–B (2.07 Å) and 13.5 Co–Co (2.52 Å) bonds per nm², for the two new faces together.", "The slab's two sides differ, so its energy and stress are their means, and any pair of numbers is in the order of the terminations.", "The slab is bare and stoichiometric. A learned potential (PET-OMat) chose its cut and starting positions, from which r²SCAN relaxed it, with its middle held. A reconstruction may have been missed, and no other thickness was tried.", "The remaining notes are on the crystal's structure and ground state.", "Tb is calculated as trivalent, with its 4f electrons held in the core, so their moment and levels are left out. Its PAW file is pslibrary's, regenerated with an added f projector that was set by agreement with VASP.", "r²SCAN puts the magnetic metals Cr, Fe and Co too low in energy beside many of their compounds, so one that has been made can seem unstable, most of all where that element is among its competing phases.", "r²SCAN can give a metal moments that are too large, or that the real one lacks, and can choose the wrong order."], "caution": "Some of these results are doubtful; see the notes after them.", "structure": {"cell": {"a": 5.037, "c": 2.938}, "sites": [["Tb", "1a", 0, 0, 0], ["Co", "3g", 0.5, 0, 0.5], ["B", "2c", "1/3", "2/3", 0]], "relaxed_in": "r²SCAN", "starting_structure": "a measured one from the Crystallography Open Database", "slab": {"atoms": 48, "thickness_A": 17.5, "surface_cell": {"a": 5.04, "b": 5.88, "gamma": 90.0}}}, "values": {"mean_surface_energy_J_per_m2": 2.62, "work_function_eV": [5.34, 3.85], "mean_tensile_surface_stress_averaged_over_directions_N_per_m": 0.6, "outer_atoms_move_out_from_slab_middle_A": [{"B": -0.49}, {"Tb": -0.14, "Co": 0.01}], "moment_within_spheres_of_topmost_atoms_μB": [{"Co": 0.25}, {"Co": 1.1}], "their_moment_within_spheres_in_the_crystal_μB": [{"Co": 0.62}, {"Co": 0.57}]}, "ground_state": {"method": "r²SCAN", "program": "our DFT code", "energy_above_hull_meV_per_atom": 27, "magnetic_order_without_4f_moments": "antiferromagnetic"}, "notes_on_the_results": {"notes": ["Those differ slightly, which adds to the error of any difference between the runs, and can by itself fail a check.", "Relaxing forms new B–B bonds of 1.84 Å, and doubles the face's cell."]}, "run_times": {"this_property": ["The learned potential PET-OMat, first guess at the structure, which DFT may not use (12 atoms): 9 s on 4 vCPUs (AMD EPYC).", "The learned potential PET-OMat, screening and relaxations of candidate slabs, 5 runs: from 32 s (at most 123 atoms, 1 face) to 3.2 min (at most 96 atoms, 10 faces) on 16 vCPUs, summing to 6.8 min.", "Our DFT code, r²SCAN relaxation in a fixed cell, 4 runs (spin-polarised, cell with vacuum): from 2.6 min (48 atoms, 40 k-points, 5 steps) to 7.8 min (48 atoms, 40 k-points, 6 steps) on 16 vCPUs (AMD EPYC), summing to 17 min.", "Our DFT code, r²SCAN single point, 9 runs (spin-polarised): from 25 s (12 atoms, 1,771 k-points) to 8.6 min (48 atoms, 77 k-points, cell with vacuum) on 16 vCPUs (AMD EPYC), summing to 34 min.", "Our DFT code, r²SCAN relaxation in a fixed cell (72 atoms, 35 k-points, spin-polarised, cell with vacuum, 9 steps): 3.4 h on 16 vCPUs (AMD EPYC).", "Together these used 69 vCPU-hours.", "These runs were for 5 cuts of its faces together."]}}